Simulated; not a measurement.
{"formula": "Sc4SnC2As", "space_group": "P-6m2", "property": "Mössbauer parameters", "of": {"nucleus": "119Sn"}, "method": {"name": "r²SCAN", "program": "dft", "known_error": "In our tests its isomer shifts missed 27 measured ones by 0.12 mm/s on average, and its splittings were typically a quarter off, and too large for tin(II)."}, "notes": ["The parameters are for atoms at rest. Velocities are for the γ ray of 23.87 keV. The splitting has the sign of eQVzz, for the excited level's tabulated quadrupole moment Q of −132 mb (Stone, IAEA, INDC(NDS)-0833, 2021).", "The isomer shift is against CaSnO₃ or SnO₂, from the density at the nucleus by a straight line that is fitted to the measured shifts of 27 sites. How well it ranks similar crystals hasn't been tested.", "Spin–orbit coupling is left out, which can move the gradients at and beside Sn. In our tests it moved some heavy elements' by next to nothing, and Bi's in Bi₂Se₃ by over half."], "values": {"sites": {"Sn": {"isomer_shift_mm_per_s": 2.25, "quadrupole_splitting_mm_per_s": 3.22, "Vzz_1e21_V_per_m2": -38.8, "asymmetry": 0, "Vzz_axis": "along c"}}}, "structure": {"cell": {"a": 3.388, "c": 13.919}, "sites": [["Sc", "2g", 0, 0, 0.3548], ["Sc", "2h", "1/3", "2/3", 0.1796], ["Sn", "1a", 0, 0, 0], ["C", "2i", "2/3", "1/3", 0.2649], ["As", "1d", "1/3", "2/3", 0.5]], "relaxed_in": "r²SCAN", "starting_structure": "a calculated one from the Open Quantum Materials Database"}, "ground_state": {"method": "r²SCAN", "program": "dft", "energy_above_hull_meV_per_atom": 73, "magnetic_order": "none"}, "notes_on_the_results": {"notes": ["By Löwdin's projections, Sn's valence shell holds 1.55 s and 2.97 p electrons, of which the p orbital along the axis of Vzz holds 1.35 electrons, and the two across it 0.81 each on average. These counts move charge from anions to cations, so they compare only between sites with like neighbours, and to about 0.03 electron. In our tests such counts followed large changes of a gradient, but not always those of about 10%. In a few test crystals an s electron was worth about +3.6 mm/s of shift, and a p electron −0.4."]}, "run_times": {"this_property": ["r²SCAN single point with electric field gradients (8 atoms, 3,456 k-points): 16 s on 16 vCPUs (AMD EPYC).", "r²SCAN single point with electric field gradients (8 atoms, 1,805 k-points): 28 s on 4 vCPUs (AMD EPYC).", "r²SCAN single point (8 atoms, 900 k-points): 26 s on 4 vCPUs (AMD EPYC).", "Together these used 7.9 vCPU-minutes."]}}